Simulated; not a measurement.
{"formula": "AlSb", "space_group": "F-43m", "property": "a dopant's or impurity's charge states, levels and formation energy", "of": {"defect": "P on Sb's site"}, "series": ["Guests on Sb's site in AlSb (F-43m)", "P on Sb's site in different crystals"], "results": {"r²SCAN+rVV10": {"method": {"name": "r²SCAN+rVV10 supercell at one k-point, searched from several starting structures in PBEsol, corrected for its size, and set against HSE06's band edges, with the energies of the states that are stable or nearly so from a larger supercell of 128 atoms at four k-points", "program": "VASP 6.6.1 for the supercells and the alignment of the band edges, and our DFT code for the host's permittivities, gap in HSE06 and competing phases, with our own scripts for the search, the relaxations and the size correction", "known_error": "As it's run here, against 16 measured levels of s and p elements on a site (12 in Si or Ge), this method was 0.09 eV off on average, or 7% of the gap (34% at worst), where guessing mid-gap is 31% off. That passed our mark. It gave no value for 2 more. The tests of the method as it's run here weren't blind: the calculation, and our rules for which values count, were refined after results on those cases had been seen, though nothing was fitted to them. Formation energies were checked only for 8 interstitial 3d metals in Si, and were 0.43 eV (16%) from measured ones on average, and mostly too low.", "formation_energies": "They are VASP's, all raised by 0.04 eV, which is our DFT code's difference from it on single points at a charge of 0, each with its own elements. That is because VASP's PAW files here are lighter."}, "values": {"host_band_gap_in_HSE06_eV": 1.76, "stable_charges": [0], "transition_levels": [], "formation_energy_with_fermi_level_at_valence_band_top_eV": {"0": 0.43, "-1": 2.51, "-2": 4.91}, "formation_energy_with_fermi_level_in_mid_gap_eV": 0.43, "growth_for_these_energies": {"favours_the_defect": "most", "chemical_potentials_from_elements_at_0_K_eV": {"P": -1.46, "Sb": -0.48}, "in_equilibrium_with": ["solid AlP from the Materials Project"]}}, "bader_charges": {"method": "Bader's partition of r²SCAN+rVV10's density in our DFT code, on VASP's structures and spins, in units of e. They are usually much smaller than formal charges.", "by_the_cell's_charge": {"0": {"guest": -2.14, "atom_that_it_replaces": -1.84, "nearest_neighbours": [{"element": "Al", "count": 4, "mean_charge": 1.89, "in_the_perfect_crystal": 1.84}]}}}, "second_code": {"method": "Our DFT code repeated the stable states in r²SCAN+rVV10 as single points on VASP's structures and spins, with its own PAW files and its own energies of the elements. It then searched each for a lower electronic state, with the spin free and the atoms held. The structures, the band edges, any change in a larger supercell and any hydrogen-like estimate are taken from the first calculation, so those aren't checked.", "formation_energy_from_the_elements_in_mid_gap": {"VASP_eV": -0.6, "dft_eV": -0.55, "difference_as_percent": 7.2}, "search_by_charge": {"0": "It found no state more than 0.05 eV lower."}}}, "HSE06": {"method": {"name": "HSE06 supercell at one k-point, with the atoms relaxed from where r²SCAN+rVV10 left them after a search in PBEsol, and corrected for its size, with r²SCAN+rVV10's changes of energy in a larger supercell of 128 atoms at four k-points", "program": "Our DFT code, after the semilocal runs in VASP 6.6.1, with our own scripts for the search, the relaxations and the size correction", "known_error": "As it's run here, against 18 measured levels of s and p elements on a site (13 in Si or Ge), this method was 0.08 eV off on average, or 9% of the gap (36% at worst), and mostly too high, where guessing mid-gap is 32% off. That passed our mark. The tests of the method as it's run here weren't blind: the calculation, and our rules for which values count, were refined after results on those cases had been seen, though nothing was fitted to them."}, "values": {"host_band_gap_eV": 1.76, "stable_charges": [0], "transition_levels": []}}, "DD-RSH-CAM": {"method": {"name": "DD-RSH-CAM supercell at one k-point, with the atoms relaxed from where r²SCAN+rVV10 left them after a search in PBEsol, and corrected for its size, with r²SCAN+rVV10's changes of energy in a larger supercell of 128 atoms at four k-points", "program": "Our DFT code, after the semilocal runs in VASP 6.6.1, with our own scripts for the search, the relaxations and the size correction", "known_error": "As it's run here, against 16 measured levels of s and p elements on a site (13 in Si or Ge), this method was 0.10 eV off on average, or 10% of the gap (42% at worst), and mostly too high, where guessing mid-gap is 31% off. That passed our mark. It gave no value for 2 more. The tests of the method as it's run here weren't blind: the calculation, and our rules for which values count, were refined after results on those cases had been seen, though nothing was fitted to them."}, "values": {"host_band_gap_eV": 1.79, "stable_charges": [0], "transition_levels": []}}}, "agreement": "The functionals r²SCAN+rVV10, HSE06 and DD-RSH-CAM agree that this defect stays neutral, with no donor or acceptor level. These results aren't independent: the hybrids start from r²SCAN+rVV10's structures and spins, or from each other's, and try no other charge, and r²SCAN+rVV10 takes HSE06's band edges.", "formation_energy_from_the_elements_in_mid_gap": {"about": "The guest comes from its element at 0 K, and any atom that it replaces returns to its own, so no compound limits their chemical potentials. The Fermi level is in the middle of HSE06's gap, and each method has its own lowest charge there. The elements have r²SCAN's structures and magnetic orders in each method, but for weak moments and moves worth under 0.05 eV, and any change that r²SCAN found in a larger supercell is added in each. Unless it's noted otherwise, the r²SCAN and rev-vdW-DF2 values are VASP's, shifted by our DFT code's difference from it on single points in r²SCAN. The HSE06 value comes from the same code and supercells as its levels, with no dispersion forces. The rev-vdW-DF2 value comes from single points in VASP on r²SCAN's structures and spins, at each charge within 0.5 eV of the lowest in r²SCAN. HSE06's and rev-vdW-DF2's formation energies haven't been checked against measurements.", "r²SCAN+rVV10": {"program": "VASP, shifted towards our DFT code", "charge": 0, "energy_eV": -0.55}, "HSE06": {"program": "our DFT code", "charge": 0, "energy_eV": -0.5, "by_charge_with_fermi_level_at_valence_band_top_eV": {"0": -0.5}}, "rev-vdW-DF2": {"program": "VASP, shifted towards our DFT code", "charge": 0, "energy_eV": -0.7}, "agreement": {"on_the_sign": "they agree", "spread_eV": 0.2, "spread_as_percent_of_the_mean_size": 34}}, "explaining_quantities": {"about": "These are for the first supercell, and the charges that came out stable, except those whose energy is only an estimate. Each functional relaxes from the last one's structure, and stops once it's predicted to gain under 8 meV more (16 in r²SCAN, after its first step), so distances may be a few hundredths of an Å off its own minimum, or still the last one's. One k-point can split bonds that should be equal, by as much as 6% for a soft centre in a narrow gap, and so a splitting of that size doesn't show a real distortion. A guest's move off its site may be false too. Orbitals are Kohn–Sham ones at the supercell's one k-point, which misses the band edges, and count from that functional's own valence-band top with no correction for the cell's charge, so they aren't transition levels. The nearest atoms needn't all be bonded.", "host_band_edges_on_r²SCAN+rVV10's_structure_with_the_mean_potentials_aligned": {"r²SCAN+rVV10": {"valence_band_top_eV": 0.0, "conduction_band_bottom_eV": 1.42}, "HSE06": {"valence_band_top_eV": -0.26, "conduction_band_bottom_eV": 1.49}}, "host_static_permittivity_in_r²SCAN_principal_values": [11.5, 11.5, 11.5], "r²SCAN+rVV10": {"moments_and_shares": "within VASP's atomic spheres", "nearest_atoms_of_the_replaced_atom_Å": {"Al": [2.67, 2.67, 2.67, 2.67]}, "by_charge": {"0": {"no_atom_moved_in_this_functional": true, "nearest_atoms_Å": {"Al": [2.46, 2.46, 2.46, 2.46]}, "guest_off_its_site_Å": 0.0, "largest_move_of_a_host_atom_Å": 0.21, "the_cell's_moment_μB": 0, "highest_filled_orbital": {"eV": -0.1, "percent_on_the_guest": 1}, "lowest_empty_orbital": {"eV": 1.7, "percent_on_the_guest": 5}}}}, "HSE06": {"moments_and_shares": "Hirshfeld's and Voronoi's, in our DFT code", "nearest_atoms_of_the_replaced_atom_Å": {"Al": [2.67, 2.67, 2.67, 2.67]}, "by_charge": {"0": {"no_atom_moved_in_this_functional": true, "nearest_atoms_Å": {"Al": [2.46, 2.46, 2.46, 2.46]}, "guest_off_its_site_Å": 0.0, "largest_move_of_a_host_atom_Å": 0.21, "the_cell's_moment_μB": 0, "highest_filled_orbital": {"eV": -0.15, "percent_on_the_guest": 1}, "lowest_empty_orbital": {"eV": 2.05, "percent_on_the_guest": 4}}}}, "DD-RSH-CAM": {"moments_and_shares": "Hirshfeld's and Voronoi's, in our DFT code", "nearest_atoms_of_the_replaced_atom_Å": {"Al": [2.67, 2.67, 2.67, 2.67]}, "by_charge": {"0": {"no_atom_moved_in_this_functional": true, "nearest_atoms_Å": {"Al": [2.46, 2.46, 2.46, 2.46]}, "guest_off_its_site_Å": 0.0, "largest_move_of_a_host_atom_Å": 0.21, "the_cell's_moment_μB": 0, "highest_filled_orbital": {"eV": -0.14, "percent_on_the_guest": 1}, "lowest_empty_orbital": {"eV": 2.08, "percent_on_the_guest": 4}}}}}, "structure": {"host": {"relaxed_in": "r²SCAN+rVV10", "relaxed_by": "our DFT code", "cell": {"a": 6.158}, "sites": [["Al", "4a", 0, 0, 0], ["Sb", "4c", 0.25, 0.25, 0.25]], "starting_structure": "a measured one from the Crystallography Open Database"}, "defect_in_r²SCAN+rVV10": {"supercell_vectors_Å": [[9.237, 0.0, -9.237], [0.0, 9.237, -9.237], [9.237, 9.237, 0.0]], "the_16_nearest_atoms_from_the_guest_by_charge_Å": {"0": [["Al", 1.42, 1.41, -1.42], ["Al", -1.42, -1.42, -1.42], ["Al", -1.42, 1.41, 1.42], ["Al", 1.42, -1.43, 1.42], ["Sb", 3.05, 0.01, -3.05], ["Sb", -3.05, -0.01, -3.04], ["Sb", 3.05, 3.05, -0.01], ["Sb", -3.05, -3.05, 0.0], ["Sb", 0.0, -3.05, -3.04], ["Sb", 3.05, -3.05, 0.0], ["Sb", 3.05, -0.01, 3.05], ["Sb", 0.0, -3.05, 3.05], ["Sb", -0.01, 3.05, 3.05], ["Sb", 0.01, 3.05, -3.05], ["Sb", -3.05, 0.01, 3.05], ["Sb", -3.05, 3.05, 0.01]]}}}, "notes": {"on all the methods": ["Charges from +2 to −2 were calculated, in a supercell of 54 atoms whose images lie 13.1 Å apart. There, at one mean-value k-point, away from Γ, VASP relaxed 23 defect structures with PBEsol, and then, with r²SCAN+rVV10, the best at each charge that the defect held. A relaxation stops, often at its first step in the second functional, once it is predicted to gain under 4 meV more in the first or 8 meV in the second (16 after its first step), and that gain is counted. One that runs out of steps may have up to 50 meV left. The size correction (after Kumagai and Oba) uses a static permittivity of 11.5. Of the structures in PBEsol, 8 began from random distortions, at charges of 0 and −1. Where PBEsol left other forms near the best there, the lowest few were relaxed in r²SCAN+rVV10 too. That stage found no clearly lower state that is counted.", "At a charge of 0, it has 4 Al at 2.46 Å, where Sb had 4 Al at 2.67 Å.", "An electron that might trap itself beside it wasn't sought.", "Only the nearest neighbours are listed, so longer bonds may be left out.", "Every value leaves out spin–orbit coupling, which in r²SCAN+rVV10 narrows the host's gap by 0.21 eV (14%).", "The host was relaxed with its symmetry kept. On a coarser k-mesh that both codes took, VASP's gap with the supercell's PAW files differs from our DFT code's in HSE06 by +0.052 eV (+3.0%), and in DD-RSH-CAM by +0.204 eV (+11.4%). The conduction-band bottom is set by our DFT code's gap, so depths below it from VASP's cells would change by as much against VASP's own.", "DD-RSH-CAM's share of exact exchange comes from the electronic permittivity in r²SCAN, and wasn't made self-consistent. Fitted to the screening in the random-phase approximation on r²SCAN's bands, its inverse range is 1.14 Å⁻¹.", "The search can still miss a lower structure. In 91 settled defects of a random sample, twelve further random starting structures at each charge that they held lowered the least energy at some Fermi level by over 0.1 eV in 11, in r²SCAN's first supercell. The median of those falls was 0.4 eV (17% of the gap), and the largest 1.9 eV. Counting unstable charges too, 27 of 424 states fell by over 0.1 eV. This record's values include no such further random structures.", "To scale any error here, 0.1 eV is 5.7% of this crystal's gap in HSE06. The tests and other runs of ours that the methods' notes cite mostly used earlier builds of the programs."], "on r²SCAN+rVV10": ["Aligned by the mean electrostatic potential, HSE06's valence-band top lies 0.26 eV below r²SCAN+rVV10's, and its conduction-band bottom 0.07 eV above r²SCAN+rVV10's, whose gap is 1.42 eV with the supercell's settings. Unless it is said below, a deep level stays put while those edges move, so its depth changes by that edge's shift.", "With r²SCAN+rVV10, VASP also relaxed the states that are stable or nearly so in a larger supercell, of 128 atoms whose images lie 17.4 Å apart, and corrected them likewise. That changed their energies by −0.07 eV at 0. In that cell they and the perfect crystal were last relaxed with four k-points in place of one, which by itself changed their energies by up to 0.01 eV. The results include those changes, while the structures are the first cell's. Any other charge takes the change of the nearest one that was repeated. Counting from the valence-band top, the first cell alone gave no level in the gap.", "The defect is neutral at every Fermi level, with no level in the gap. No negative state was found to be stable in the gap (though the crossing (0/−1) lies only 0.33 eV inside the conduction band).", "At a charge of −1 and −2, where it isn't stable, the last carriers may be the band's own, which only so small a cell holds near the defect.", "The chemical potentials rest on energies at 0 K in r²SCAN+rVV10, by our DFT code, of the elements, the host and any competing phases, each relaxed within its symmetry and searched for lower magnetic states in small cells. Those phases were picked from lists of known and predicted crystals by earlier calculations and learned potentials' estimates, so one may have been missed. Unmeasured cells that seem to be only the host with a little of the guest weren't counted.", "The formation energy depends only on the difference between the two chemical potentials, and other pairs may give the same."], "on HSE06": ["Our DFT code then relaxed the perfect cell and three of the defect's structures in HSE06, on the same lattice but without dispersion forces. The perfect cell's atoms hardly moved. The valence-band top is the perfect cell's highest level, moved by HSE06's step from its k-point to the true top, and the gap of 1.8 eV is HSE06's by our DFT code.", "At each structure's end our DFT code searched for a lower electronic state, with the net spin free. The atoms were held in that search, so it can miss a state that is lower only once they have moved. For the states that count it found none more than 0.03 eV lower.", "With r²SCAN+rVV10, VASP also relaxed the states that are stable or nearly so in a larger supercell, of 128 atoms whose images lie 17.4 Å apart, and corrected them likewise. That changed their energies by −0.07 eV at 0. In that cell they and the perfect crystal were last relaxed with four k-points in place of one, which by itself changed their energies by up to 0.01 eV. HSE06 wasn't run in that cell, and its energies at those charges are given the same changes. Any other charge takes the change of the nearest one that was repeated.", "The defect is neutral at every Fermi level, with no level found in the gap. No positive state was found to be stable in the gap. No negative state was found to be stable in the gap (though the crossing (0/−1) lies only 0.27 eV inside the conduction band).", "Counting from the valence-band top, the study from r²SCAN+rVV10's energies, in the same gap, has no level in the gap.", "The defect's own relaxation in HSE06 gained 0.00 eV at 0, 0.00 eV at −1 and 0.00 eV at −2."], "on DD-RSH-CAM": ["Our DFT code then relaxed the perfect cell and three of the defect's structures in DD-RSH-CAM, on the same lattice but without dispersion forces. The perfect cell's atoms hardly moved. The valence-band top is the perfect cell's highest level, moved by DD-RSH-CAM's step from its k-point to the true top, and the gap of 1.8 eV is DD-RSH-CAM's by our DFT code. DD-RSH-CAM's share of exact exchange falls from 100% at short range to 10% at long range, which is the inverse of the crystal's electronic permittivity, and is half way between at 0.4 Å.", "At each structure's end our DFT code searched for a lower electronic state, with the net spin free. The atoms were held in that search, so it can miss a state that is lower only once they have moved. For the states that count it found none more than 0.03 eV lower.", "With r²SCAN+rVV10, VASP also relaxed the states that are stable or nearly so in a larger supercell, of 128 atoms whose images lie 17.4 Å apart, and corrected them likewise. That changed their energies by −0.07 eV at 0. In that cell they and the perfect crystal were last relaxed with four k-points in place of one, which by itself changed their energies by up to 0.01 eV. DD-RSH-CAM wasn't run in that cell, and its energies at those charges are given the same changes. Any other charge takes the change of the nearest one that was repeated.", "The defect is neutral at every Fermi level, with no level found in the gap. No positive state was found to be stable in the gap. No negative state was found to be stable in the gap (though the crossing (0/−1) lies only 0.20 eV inside the conduction band).", "Counting from the valence-band top, the study from r²SCAN+rVV10's energies, in HSE06's gap of 1.8 eV, has no level in the gap.", "The defect's own relaxation in DD-RSH-CAM gained 0.00 eV at 0, 0.00 eV at −1 and 0.00 eV at −2."]}, "run_times": ["HSE06 single point, with a search for lower states, in our DFT code (54 atoms): 125 s on 8 vCPUs (AMD EPYC).", "HSE06 relaxation, with a search for lower states, in our DFT code (54 atoms): 87 s on 8 vCPUs (AMD EPYC).", "HSE06 band edges of the host in our DFT code (2 atoms): 5 s on 16 vCPUs (AMD EPYC).", "HSE06 relaxation, with a search for lower states, in our DFT code, 3 runs (54 atoms): 11 to 24 s each on one H200.", "DD-RSH-CAM single point, with a search for lower states, in our DFT code (54 atoms): 146 s on 8 vCPUs (AMD EPYC).", "DD-RSH-CAM relaxation, with a search for lower states, in our DFT code (54 atoms): 109 s on 8 vCPUs (AMD EPYC).", "DD-RSH-CAM band edges of the host in our DFT code (2 atoms): 6 s on 16 vCPUs (AMD EPYC).", "DD-RSH-CAM relaxation, with a search for lower states, in our DFT code, 3 runs (54 atoms): 20 to 33 s each on one H200.", "HSE06 single point of a reference in our DFT code, 2 runs (2 to 4 atoms): 9 to 18 s each on 8 vCPUs (AMD EPYC).", "r²SCAN+rVV10 single point, with a search for lower states, in our DFT code, 2 runs (54 atoms): 35 to 56 s each on 8 vCPUs (AMD EPYC, Intel Xeon).", "r²SCAN+rVV10 single point of a reference in our DFT code, 2 runs (2 to 4 atoms): 4 to 5 s each on 8 vCPUs (AMD EPYC, Intel Xeon)."]}